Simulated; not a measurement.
{"formula": "LiVCl2F4", "space_group": "I4/mmm", "property": "effective masses", "method": {"name": "r²SCAN+rVV10 without spin–orbit coupling or phonons, as the bare bands' conductivity masses, averaged over each edge's carriers at 300 K", "program": "The DFT code and BoltzTraP2 26.3.1"}, "notes": ["A carrier's mass is the harmonic mean over directions.", "The distance to the next band is the least at one k-point, among the states within 0.1 eV of the edge.", "Coordinates of k are in the reciprocal axes of the conventional cell.", "The remaining notes are on the crystal's structure and ground state.", "The gap of a halide in r²SCAN+rVV10 is typically 25 to 35% too narrow, by our tests."], "caution": "Some of these results are doubtful; see the notes after them.", "values": {"electron_mass_mₑ": 3.4, "electron_masses_by_direction_mₑ": {"in the ab plane": 8.8, "along c": 1.5}, "electron_density_of_states_mass_mₑ": 11, "effective_density_of_conduction_states_at_300_K_per_cm3": 9e+20, "conduction_bottom_at": "zone-boundary point k = (0.5, 0.5, 0)", "distance_to_the_next_conduction_band_eV": 0.0, "hole_mass_mₑ": 1.9, "hole_masses_by_direction_mₑ": {"in the ab plane": 1.9, "along c": 1.9}, "hole_density_of_states_mass_mₑ": 4.3, "effective_density_of_valence_states_at_300_K_per_cm3": 2.2e+20, "valence_top_at": "zone-boundary point k = (0.5, 0.5, 0)", "distance_to_the_next_valence_band_eV": 0.1}, "structure": {"cell": {"a": 5.238, "c": 9.845}, "sites": [["Li", "2a", 0, 0, 0], ["V", "2b", 0, 0, 0.5], ["Cl", "4e", 0, 0, 0.2731], ["F", "8h", 0.2585, 0.2585, 0]], "relaxed_in": "r²SCAN+rVV10", "starting_structure": "a calculated one, made by putting other elements into a structure from the Materials Project or the Crystallography Open Database and relaxing it with the learned potential PET-OMat"}, "ground_state": {"method": "r²SCAN+rVV10", "program": "dft", "energy_above_hull_meV_per_atom": 56, "magnetic_order": "none"}, "notes_on_the_results": {"notes": ["The remaining notes are on the crystal's structure and ground state.", "The crystal's relaxation began in space group C2/m with 8 atoms in the primitive cell, and ended within 0.03 Å of the higher symmetry of space group I4/mmm.", "The crystal's strongest bonds, judged by their lengths, formed layers before its relaxation, and now form a three-dimensional network."], "on_the_method": {"known_error": "We have no test on bands as narrow as its electrons', whose masses depend strongly on the functional, and whose real carriers often hop as small polarons, while in our tests the holes' masses of nine semiconductors were 13% off HSE06's."}}, "run_times": {"this_property": ["r²SCAN+rVV10 single point with band energies, 2 runs (8 atoms, 72 k-points): 5 s (bands at 1 k-point) and 14 s (bands at 121 k-points) on 4 vCPUs (Intel Xeon).", "r²SCAN+rVV10 single point with band energies, 4 runs (8 atoms, 72 k-points): from 6 s (bands at 292 k-points) to 11 s (bands at 320 k-points) on 16 vCPUs (Intel Xeon), summing to 31 s.", "BoltzTraP2, band interpolation and Boltzmann transport (8 atoms, 5 bands, 651 irreducible k-points): 9 s on 4 vCPUs (AMD EPYC).", "Together these used 10 vCPU-minutes."]}}